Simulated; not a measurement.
{"formula": "GaHf4S8", "space_group": "R-3m", "property": "Bader charges", "method": {"name": "r²SCAN, with Bader's analysis of the density", "program": "our DFT code", "known_error": "In our tests on over 100 crystals, our DFT code's and VASP's mean charges of an element differed by 0.01 e in the median, and by about 0.3 e at most, in perchlorates, where our DFT code's match a calculation with all the electrons."}, "notes": ["A Bader charge is not an oxidation state: in a salt it's usually smaller, and in an alloy it also counts how the atoms share the space.", "Our own script averages the atoms' charges, and gives any maximum of the density on a bond between two like atoms of a non-metal or metalloid to those atoms.", "Electrons between the atoms, as in an electride, count as an atom's unless the density has a maximum there.", "The values leave out spin–orbit coupling."], "caution": "The crystal's structure or ground state is in some doubt; see the notes after the results.", "structure": {"cell": {"a": 7.23, "c": 21.034}, "sites": [["Ga", "3a", 0, 0, 0], ["Hf", "3b", 0, 0, 0.5], ["Hf", "9d", 0.5, 0, 0.5], ["S", "6c", 0, 0, 0.2355], ["S", "18h", 0.1667, 0.8333, 0.5704]], "relaxed_in": "r²SCAN", "starting_structure": "a calculated one from the Alexandria database"}, "values": {"mean_charges_e": {"Ga": 0.76, "Hf": 2.17, "S": -1.18}, "mean_basin_volumes_Å3": {"Ga": 21.9, "Hf": 12.3, "S": 29.6}}, "ground_state": {"method": "r²SCAN", "program": "our DFT code", "energy_above_hull_meV_per_atom": 57, "magnetic_order": "none"}, "notes_on_the_results": {"notes": ["The basins leave out 3% of the cell, where the density is under 0.001 electrons per bohr³.", "The remaining notes are on the crystal's structure and ground state.", "Learned potentials relaxed some other structures of this formula and put them higher, and DFT didn't calculate them, so one may still be lower.", "The ground state's Fermi level lies about 0.4 eV above a gap of about 0.5 eV, with 1 electron between them for every 13 atoms."]}, "run_times": {"this_property": ["Our DFT code, r²SCAN single point with Bader charges (13 atoms, 320 k-points): 52 s on 4 vCPUs (AMD EPYC)."]}}